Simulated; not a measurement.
{"formula": "C4H3Cl4O4Rb", "space_group": "P-1", "property": "electronic permittivity and Born charges", "method": {"name": "HSE06 perturbation theory, with the ions held, on the structure from r²SCAN+rVV10", "program": "dft", "known_error": "In our tests of HSE06 on 19 crystals without moments, the electronic permittivity was typically 2% from the measured one, and at worst 35% too low, but no tested crystal was molecular or hydrogen-bonded."}, "notes": ["The indices and the reflectance, at normal incidence, hold well below the gap and above the vibrations, and the polarisability is by Clausius and Mossotti's relation. A single permittivity is a mean over directions, and the single index and the reflectance follow from the mean electronic permittivity. The principal indices are listed lowest first, and the birefringence is their spread.", "Tensors have x along a and y in the plane of a and b, and a Born tensor is that of the atom at its site's listed position, with a row for each direction of the field. An element's sites are numbered in the structure's order.", "The structure's stability wasn't tested in HSE06.", "The remaining notes are on the crystal's structure and ground state.", "The gap in r²SCAN+rVV10 is typically 20 to 30% too narrow, by our tests."], "caution": "The crystal's structure or ground state is in some doubt; see the notes after the results.", "values": {"electronic_permittivity": 2.5, "refractive_index": 1.58, "principal_refractive_indices": [1.524, 1.579, 1.637], "birefringence": 0.113, "reflectance_below_the_gap": 0.051, "electronic_polarisability_Å3_per_formula_unit": 19.3, "electronic_permittivity_tensor": [[2.64, 0.06, -0.06], [0.06, 2.34, 0.01], [-0.06, 0.01, 2.51]], "born_charges_e": [{"site": "Rb", "mean": 1.28, "tensor": [[1.34, 0.05, -0.09], [0.01, 1.3, -0.04], [-0.06, -0.05, 1.22]]}, {"site": "H1", "mean": 0.08, "tensor": [[-0.01, 0, 0.02], [0.02, 0.16, 0.05], [0.01, 0.02, 0.08]]}, {"site": "H2", "mean": 1.01, "tensor": [[0.39, 0.08, 0.17], [0.19, 0.47, 0.51], [0.69, 0.55, 2.18]]}, {"site": "H3", "mean": 0.06, "tensor": [[0.04, -0.01, 0.01], [-0.05, 0.11, -0.07], [0.01, -0.05, 0.05]]}, {"site": "C1", "mean": 1.61, "tensor": [[1.15, -0.9, 0.43], [-0.96, 1.85, 0.19], [0.32, 0.63, 1.81]]}, {"site": "C2", "mean": 0.69, "tensor": [[1.65, -0.02, -0.28], [0.06, 0.2, -0.22], [-0.25, -0.28, 0.24]]}, {"site": "C3", "mean": 0.72, "tensor": [[1.57, 0.22, -0.5], [0.2, 0.4, 0.13], [-0.45, 0.29, 0.19]]}, {"site": "C4", "mean": 1.6, "tensor": [[1.18, 1.05, -0.01], [1.06, 1.48, -0.22], [-0.04, -0.68, 2.13]]}, {"site": "O1", "mean": -1.21, "tensor": [[-1.29, 0.42, -0.55], [0.63, -1.15, 0.34], [-0.37, 0, -1.2]]}, {"site": "O2", "mean": -1.51, "tensor": [[-0.92, -0.5, 0.41], [-0.42, -1.21, 0.33], [-0.11, 0.31, -2.4]]}, {"site": "O3", "mean": -1.38, "tensor": [[-0.79, 0.5, 0.11], [0.26, -1.44, -0.75], [-0.27, -0.82, -1.9]]}, {"site": "O4", "mean": -1.28, "tensor": [[-1.39, -0.72, -0.31], [-0.78, -1.37, -0.25], [-0.03, 0.13, -1.08]]}, {"site": "Cl1", "mean": -0.42, "tensor": [[-0.6, -0.19, 0.26], [-0.06, -0.2, 0.04], [0.17, 0.07, -0.44]]}, {"site": "Cl2", "mean": -0.48, "tensor": [[-0.84, -0.35, 0.07], [-0.21, -0.35, 0.01], [0.07, 0.04, -0.24]]}, {"site": "Cl3", "mean": -0.37, "tensor": [[-0.83, 0.18, -0.09], [0.01, -0.11, 0.03], [0, 0.01, -0.18]]}, {"site": "Cl4", "mean": -0.4, "tensor": [[-0.64, 0.18, 0.36], [0.02, -0.12, -0.07], [0.31, -0.17, -0.45]]}]}, "structure": {"cell": {"a": 6.25, "b": 7.206, "c": 11.332, "alpha": 85.67, "beta": 74.91, "gamma": 80.8}, "sites": [["Rb", "2i", 0.2196, 0.2351, 0.4581], ["H", "2i", 0.1534, 0.067, 0.831], ["H", "2i", 0.298, 0.6796, 0.5662], ["H", "2i", 0.2875, 0.87, 0.204], ["C", "2i", 0.1897, 0.8629, 0.695], ["C", "2i", 0.1961, 0.9157, 0.8216], ["C", "2i", 0.3342, 0.7299, 0.2404], ["C", "2i", 0.3645, 0.7432, 0.3701], ["O", "2i", 0.0571, 0.9594, 0.6445], ["O", "2i", 0.2708, 0.6329, 0.4537], ["O", "2i", 0.3198, 0.7109, 0.6532], ["O", "2i", 0.4782, 0.8626, 0.3824], ["Cl", "2i", 0.025, 0.1913, 0.0757], ["Cl", "2i", 0.1203, 0.5956, 0.2351], ["Cl", "2i", 0.4532, 0.8434, 0.8602], ["Cl", "2i", 0.4037, 0.3635, 0.8564]], "relaxed_in": "r²SCAN+rVV10", "starting_structure": "a measured one from the Crystallography Open Database"}, "ground_state": {"method": "r²SCAN+rVV10", "program": "dft", "energy_above_hull_meV_per_atom": 183, "magnetic_order": "none"}, "notes_on_the_results": {"notes": ["Light that passes straight through the layers has indices of 1.524 and 1.629, which differ by 0.105.", "The remaining notes are on the crystal's structure and ground state.", "The crystal's relaxation moved far from the starting structure.", "Its volume ends 8% smaller than in the measured structure from which it began. The calculation leaves out thermal and zero-point expansion."]}, "run_times": {"this_property": ["HSE06 single point (32 atoms, 8 k-points): 15 s on 16 vCPUs (AMD EPYC).", "HSE06 DFPT permittivity and Born charges with their ground state (32 atoms, 8 k-points, further k-points of its own for the field's response): 1.9 min on 16 vCPUs (AMD EPYC).", "Together these used 34 vCPU-minutes."]}}